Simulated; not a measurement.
{"formula": "BeO", "space_group": "P6_3mc", "property": "the electronic permittivity and Born charges in a chosen functional, on the same structure", "method": {"name": "the electrons' response, starting from the crystal as relaxed in r²SCAN", "program": "our DFT code", "settings": {"functional": "hse06"}, "run_in": "HSE06", "as_run": ["Our DFT code calculated the response to a field by perturbation theory in HSE06, on the structure from r²SCAN."], "by_quantity": ["birefringence: HSE06, on the structure from r²SCAN, of the electrons alone, at long wavelengths; in size", "electronic permittivity: HSE06, on the structure from r²SCAN", "refractive index: HSE06, on the structure from r²SCAN, of the electrons alone, at long wavelengths"], "in_general": "Perturbation theory in the chosen functional, with no U, gives the electrons' response to a uniform field, with local fields and exchange and correlation. The structure and magnetic order stay the ground state's, so a difference between functionals is the electrons' alone. Against about 20 crystals' measurements, the mean permittivity in PBEsol was typically 10% high, in r²SCAN 4% high and in HSE06 2% off, more at narrow gaps. Our DFT code, or in a repeat VASP, gives the permittivity and the Born charges, and our own scripts impose the crystal's symmetry and the charges' sum rule, and take square roots for the indices."}, "notes": ["Our DFT code calculated the response to a field by perturbation theory in HSE06, on the structure from r²SCAN."], "values": {"electronic_permittivity_in_HSE06": 2.94, "refractive_index_in_HSE06": 1.713, "birefringence_in_HSE06": 0.016}, "structure": {"cell": {"a": 2.69, "c": 4.37}, "sites": [["Be", "2b", "1/3", "2/3", 0], ["O", "2b", "1/3", "2/3", 0.3777]], "relaxed_in": "r²SCAN", "starting_structure": "a measured one from the Crystallography Open Database"}, "notes_on_the_results": {"notes": ["Electronic permittivity ε∞, with the ions held: 2.92 in the plane of a and b and 2.97 along c, with a mean of 2.94. Well below the gap and above the vibrations, the mean gives a refractive index of 1.713, and the birefringence is 0.016, with the higher index for a field along c.", "Born charges in e, as means over directions: Be +1.83, O −1.83."]}, "run_times": {"this_calculation": ["Our DFT code, HSE06 single point (4 atoms, 144 k-points): 3 s on 16 vCPUs (Intel Xeon).", "Our DFT code, HSE06 DFPT permittivity and Born charges with their ground state (4 atoms, 144 k-points, 144-point k-mesh for the field's response in a reduced basis, 75-point k-mesh for the exact exchange in that response): 57 s on 16 vCPUs (Intel Xeon).", "Together these used 16 vCPU-minutes."]}}